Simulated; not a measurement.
{"formula": "MnCr2Se4", "space_group": "C2/m", "property": "effective masses", "method": {"name": "r²SCAN without spin–orbit coupling or phonons, as the bare bands' conductivity masses, averaged over each edge's carriers at 300 K", "program": "The DFT code and BoltzTraP2 26.3.1", "known_error": "We have no test on magnets, whose masses depend strongly on the functional."}, "notes": ["A carrier's mass is the harmonic mean over directions.", "The distance to the next band is the least at one k-point, among the states within 0.1 eV of the edge.", "The moments are held in their order, which a real crystal may have lost at 300 K. Another order, even of nearly the same energy, can halve or double a heavy mass.", "The remaining notes are on the crystal's structure and ground state.", "A real form can lie above another if it is made at high pressure or temperature. DFT can also misrank two forms, as r²SCAN puts rutile above anatase, and hcp Co above bcc.", "r²SCAN can choose the wrong magnetic order, or give one to a crystal that really has none."], "caution": "Some of these results are doubtful; see the notes after them.", "values": {"electron_mass_mₑ": 2.1, "electron_masses_by_direction_mₑ": {"at 18° from the normal to the ab plane": 1.9, "along b": 2.0, "at 18° from a": 2.3}, "electron_density_of_states_mass_mₑ": 4.3, "effective_density_of_conduction_states_at_300_K_per_cm3": 2.3e+20, "distance_to_the_next_conduction_band_of_its_spin_eV": 0.12, "hole_mass_mₑ": 0.73, "hole_masses_by_direction_mₑ": {"at 9° from the normal to the ab plane": 0.52, "along b": 0.6, "at 9° from a": 1.9}, "hole_density_of_states_mass_mₑ": 0.87, "effective_density_of_valence_states_at_300_K_per_cm3": 2e+19, "distance_to_the_next_valence_band_of_its_spin_eV": 0.21}, "structure": {"cell": {"a": 13.662, "b": 3.695, "c": 6.318, "beta": 117.29}, "sites": [["Mn", "2a", 0, 0, 0], ["Cr", "4i", 0.2552, 0, 0.271], ["Se", "4i", 0.1285, 0, 0.462], ["Se", "4i", 0.3618, 0, 0.0253]], "relaxed_in": "r²SCAN", "starting_structure": "a calculated one from the Materials Project"}, "ground_state": {"method": "r²SCAN", "program": "dft", "energy_above_hull_meV_per_atom": 27, "magnetic_order": "antiferromagnetic"}, "notes_on_the_results": {"notes": ["The gap of these bands, 0.67 eV, is well under HSE06's, 1.30, but HSE06 can overstate the gaps of such compounds, so either may be the nearer.", "The magnetic cell is twice as large as the crystal's primitive cell. That folds the bands, so the next band can be the same one, brought from another wavevector.", "The remaining notes are on the crystal's structure and ground state.", "The crystal lies 27 meV per atom above another structure of this formula, one built by analogy with a form of MnCr₂S₄, in space group Fd-3m.", "A non-collinear magnetic order, of which none was calculated, is likely to be lower.", "Against the structure on which the magnetic orders were first compared, the lowest one's relaxation strains the crystal by up to 1.5% and shifts atoms by up to 0.05 Å.", "Without a U, the gap in r²SCAN of a compound with moments on an open d shell can be several times too narrow."]}, "run_times": {"this_property": ["r²SCAN single point with band energies, 6 runs (14 atoms, 180 k-points, spin-polarised): from 19 s (bands at 1 k-point) to 1.9 min (bands at 260 k-points) on 16 vCPUs, summing to 5.3 min.", "BoltzTraP2, band interpolation and Boltzmann transport (14 atoms, 12 bands, 571 irreducible k-points): 7 s on 4 vCPUs (AMD EPYC).", "Together these used 85 vCPU-minutes."]}}